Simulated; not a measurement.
{"material": "amorphous SiO₂/largely crystalline HfO₂ with an oxide layer of 75% Lu and 25% Sn", "family": "dipole layers between amorphous silica and largely crystalline hafnia", "design": {"dopant": "Sn", "codopant": "Lu", "share": 75}, "added_cations_1e14_per_cm2": {"Lu": 5.44, "Sn": 1.81}, "method": "Learned potentials made this structure. NEP89 quenched the two films, and PET-MAD relaxed them, and then, with every mass set to 25 u, melted the middle of the stack at 5000 K, held it at 3200 K for 4.5 ps, cooled it to 1400 K in 9 ps and then to 100 K, and relaxed it. r²SCAN at 500 eV (PAW, Γ point, dipole correction) then relaxed it for up to 12 steps, towards 0.12 eV/Å. Atoms tagged 0 stayed where the potentials put them, and those tagged 2 moved as one body. The undoped stacks' and crystalline oxides' values were calculated beforehand in the DFT code, with the same PAW files. A threshold shift is the vacuum step of a blank, which is the same stack with a layer of HfO₂, less this stack's.", "check_against_measurements": "This method missed its check: for six elements, differences between mean shifts were 0.32 V off, where 0.25 was allowed and predicting no change gives 0.44. That supports a large change's direction, and not its size. The other quantities are unchecked. No measured shift was compared for Lu. No measured shift was compared for Sn.", "limits": "There is no silicon channel, gate metal or fixed charge, and the layer was put at the interface by hand. The potentials have no explicit long-range electrostatics. PET-MAD's energies favour large dipoles more than r²SCAN's do, so it probably exaggerates differences between layers. The slab's free faces can set its gap. The melt's height is fixed by an assumed volume for each oxide, which the added thickness mostly repeats.", "note": "This is one small glass. Its step scatters from glass to glass by 0.6 to 1.2 V, depending on the layer, so only the mean of many is a prediction. A state's shares are as the DFT code divides it among the atoms, and another division would give other shares.", "zero_of_the_shifts": "The blank only adds HfO₂ to HfO₂, which should shift nothing, yet its vacuum step lies 0.26 ± 0.05 V from that of the stack with no layer, for an unknown cause. So the zero of these shifts is unsure by about that much, and those from the blank were mostly more negative than the measured ones.", "threshold_shift_of_all_cells_V": {"mean": -0.332, "standard_error": 0.072, "cells": 120, "mean_from_the_stack_with_no_layer": -0.061}, "r2SCAN": {"vacuum_step_hafnia_less_silica_eV": -2.607, "slab_gap_eV": 3.204, "highest_filled_state_shares": {"O": 0.93, "Si": 0.02, "Hf": 0.0, "Sn": 0.01, "Lu": 0.05}, "lowest_empty_state_shares": {"O": 0.42, "Si": 0.0, "Hf": 0.58, "Sn": 0.0, "Lu": 0.01}, "threshold_shift_V": 1.212, "largest_force_left_eV_per_angstrom": 0.098, "dopants": {"Lu": {"effective_coordination_number": 4.54, "oxygen_bond_angstrom": 2.185, "share_of_its_oxygens_on_Si": 0.33, "share_of_its_oxygens_on_Hf": 0.79}, "Sn": {"effective_coordination_number": 4.87, "oxygen_bond_angstrom": 2.019, "share_of_its_oxygens_on_Si": 0.6, "share_of_its_oxygens_on_Hf": 0.5}}, "Si_O_Si_bridges": 40, "oxygens_on_one_Si": 16, "O_O_bonds": 0}, "structure_from_the_learned_potentials": {"cell_angstrom": [10.5, 10.5, 29.0], "elements": "O O Si O Si O O O O O Si Si O O O O O O O Si O O Si O O O O O Si O O O O Si O Si O Si O O Si O O O Si O O O Si O Si Si Si Si Si O O O O O O O O O Si Si Si Si O Si O Si O O O Hf O O O O O O O Hf Hf O O O O O Hf Hf O O O O O O Hf Hf O O Hf O Hf O O Hf Hf O Hf Hf O O Hf O Hf O O Hf O O O O O O Hf O Hf O O Hf O O O Hf O Hf Hf O O Hf Hf O O O O Sn O O Lu O Lu O Sn O O O Lu O O Lu Lu Lu O", "tags": "111011001000011111000100110010101011101010011011010000000011000001111111212212121112222111212211112111111221122112221222212122221122111211222112111111111111111111111", "positions_angstrom": [[1.283, 5.559, 11.648], [10.349, 3.972, 9.304], [1.984, 0.558, 9.375], [2.556, 7.418, 8.602], [10.353, 2.71, 10.344], [8.852, 2.17, 10.597], [2.048, 0.667, 7.775], [3.734, 3.728, 5.841], [1.529, 9.56, 9.745], [0.396, 8.59, 7.557], [4.088, 7.032, 8.252], [5.14, 9.681, 6.722], [4.251, 5.845, 7.164], [4.734, 1.953, 12.989], [3.432, 0.769, 10.052], [7.614, 4.228, 12.495], [0.296, 7.334, 9.92], [3.826, 5.72, 11.768], [7.866, 5.01, 7.452], [4.957, 4.532, 6.526], [5.914, 10.472, 7.924], [8.106, 0.06, 9.319], [1.022, 4.642, 8.415], [4.654, 8.32, 7.462], [10.305, 7.375, 12.677], [6.238, 1.758, 10.315], [7.579, 8.41, 7.753], [7.849, 2.363, 8.192], [8.532, 3.741, 13.731], [9.134, 9.117, 5.68], [3.992, 10.092, 13.785], [1.551, 3.405, 7.503], [7.139, 4.372, 9.833], [1.189, 8.236, 8.905], [0.331, 3.155, 11.779], [0.011, 6.552, 11.323], [6.444, 8.779, 10.039], [7.139, 3.821, 8.272], [2.263, 4.309, 14.263], [9.204, 5.132, 5.309], [2.659, 4.981, 10.96], [6.347, 9.361, 5.647], [3.873, 10.435, 6.049], [2.276, 5.076, 9.357], [5.288, 9.21, 13.297], [7.524, 7.031, 5.566], [6.701, 6.46, 11.428], [3.709, 1.695, 15.515], [2.306, 0.413, 6.191], [0.817, 1.551, 9.819], [7.704, 5.474, 5.904], [7.001, 9.549, 8.747], [0.225, 5.644, 5.697], [2.143, 3.384, 5.961], [7.676, 8.526, 6.127], [5.615, 3.677, 7.742], [6.231, 4.824, 5.497], [2.024, 1.841, 5.458], [4.885, 6.781, 9.612], [9.924, 4.586, 13.998], [0.423, 7.21, 5.241], [0.58, 5.734, 7.291], [1.295, 9.807, 5.526], [1.266, 4.502, 5.132], [0.193, 8.676, 5.966], [5.703, 7.554, 10.781], [7.663, 5.183, 11.15], [7.703, 1.588, 9.643], [9.165, 5.696, 10.996], [5.712, 8.506, 15.984], [7.061, 9.376, 16.088], [3.646, 1.191, 13.942], [9.189, 6.81, 22.033], [8.39, 6.658, 15.66], [7.439, 9.563, 23.807], [5.692, 8.274, 23.427], [4.272, 5.662, 20.198], [2.194, 4.29, 21.843], [8.31, 4.598, 17.644], [3.943, 1.88, 23.866], [2.154, 1.441, 13.395], [8.928, 9.8, 18.21], [0.642, 2.481, 15.636], [9.195, 3.031, 23.431], [0.441, 0.446, 22.332], [5.697, 4.282, 21.846], [0.445, 1.88, 23.86], [2.4, 2.425, 18.085], [0.958, 0.826, 20.152], [7.514, 10.475, 20.224], [9.19, 8.275, 23.425], [8.868, 8.62, 19.782], [3.936, 9.564, 23.801], [7.44, 7.122, 23.854], [0.461, 7.699, 16.614], [2.877, 6.772, 17.721], [7.222, 2.741, 19.587], [3.786, 0.326, 20.202], [7.441, 5.691, 22.327], [8.901, 8.358, 16.581], [3.881, 2.984, 20.101], [0.414, 4.597, 19.826], [4.84, 6.856, 18.734], [2.162, 9.895, 17.701], [9.463, 3.212, 16.528], [3.938, 7.124, 23.853], [3.941, 4.32, 23.799], [1.949, 2.742, 19.974], [2.436, 8.197, 16.437], [0.437, 9.566, 23.798], [3.939, 5.693, 22.327], [5.559, 3.986, 19.804], [7.346, 5.311, 20.251], [7.445, 1.878, 23.868], [3.942, 0.446, 22.339], [0.443, 4.321, 23.794], [2.04, 9.618, 19.702], [5.695, 9.533, 21.848], [2.192, 6.813, 22.029], [5.695, 3.028, 23.434], [2.194, 1.56, 22.045], [5.9, 7.187, 16.914], [5.691, 6.807, 22.037], [0.462, 8.344, 19.836], [2.188, 9.536, 21.843], [9.193, 4.285, 21.844], [2.194, 3.032, 23.429], [5.694, 1.557, 22.052], [0.895, 2.949, 13.603], [8.205, 1.507, 16.465], [9.192, 1.561, 22.047], [7.443, 0.443, 22.34], [5.539, 4.912, 18.011], [9.101, 7.135, 18.508], [5.831, 0.597, 18.243], [2.19, 8.276, 23.422], [9.528, 9.364, 15.061], [5.554, 9.762, 19.787], [0.44, 5.695, 22.321], [7.446, 4.319, 23.802], [9.185, 9.536, 21.846], [7.875, 1.118, 18.405], [8.813, 4.124, 19.567], [0.442, 7.125, 23.849], [0.538, 4.758, 16.898], [6.622, 10.071, 13.318], [4.907, 8.316, 11.988], [4.457, 2.07, 11.056], [5.355, 8.01, 14.466], [5.258, 5.142, 15.13], [3.805, 0.8, 17.403], [2.324, 7.187, 14.743], [2.259, 3.645, 16.309], [7.834, 3.87, 15.219], [6.83, 5.365, 16.291], [3.899, 8.48, 19.482], [6.535, 8.059, 19.402], [3.03, 3.392, 11.094], [0.615, 6.323, 18.37], [9.089, 2.199, 13.756], [4.348, 9.22, 16.538], [8.152, 0.323, 14.559], [3.821, 5.865, 13.851], [0.111, 6.579, 14.536], [9.527, 2.463, 18.471]]}, "structure_after_r2SCAN": {"cell_angstrom": [10.5, 10.5, 29.0], "elements": "O O Si O Si O O O O O Si Si O O O O O O O Si O O Si O O O O O Si O O O O Si O Si O Si O O Si O O O Si O O O Si O Si Si Si Si Si O O O O O O O O O Si Si Si Si O Si O Si O O O Hf O O O O O O O Hf Hf O O O O O Hf Hf O O O O O O Hf Hf O O Hf O Hf O O Hf Hf O Hf Hf O O Hf O Hf O O Hf O O O O O O Hf O Hf O O Hf O O O Hf O Hf Hf O O Hf Hf O O O O Sn O O Lu O Lu O Sn O O O Lu O O Lu Lu Lu O", "tags": "111011001000011111000100110010101011101010011011010000000011000001111111212212121112222111212211112111111221122112221222212122221122111211222112111111111111111111111", "positions_angstrom": [[1.29, 5.578, 11.657], [10.344, 3.965, 9.288], [1.98, 0.543, 9.373], [2.556, 7.418, 8.602], [10.355, 2.708, 10.329], [8.854, 2.172, 10.588], [2.048, 0.667, 7.775], [3.734, 3.728, 5.841], [1.513, 9.552, 9.757], [0.396, 8.59, 7.557], [4.088, 7.032, 8.252], [5.14, 9.681, 6.722], [4.251, 5.845, 7.164], [4.632, 1.884, 12.973], [3.438, 0.728, 10.043], [7.563, 4.204, 12.481], [0.282, 7.31, 9.893], [3.835, 5.613, 11.78], [7.866, 5.01, 7.452], [4.957, 4.532, 6.526], [5.914, 10.472, 7.924], [8.11, 0.056, 9.32], [1.022, 4.642, 8.415], [4.654, 8.32, 7.462], [10.229, 7.366, 12.623], [6.245, 1.742, 10.334], [7.579, 8.41, 7.753], [7.849, 2.363, 8.192], [8.455, 3.67, 13.71], [9.134, 9.117, 5.68], [3.911, 9.999, 13.75], [1.551, 3.405, 7.503], [7.122, 4.361, 9.831], [1.189, 8.236, 8.905], [0.328, 3.171, 11.766], [-0.005, 6.528, 11.286], [6.441, 8.775, 10.036], [7.139, 3.821, 8.272], [2.175, 4.159, 14.269], [9.204, 5.132, 5.309], [2.64, 4.935, 10.957], [6.347, 9.361, 5.647], [3.873, 10.435, 6.049], [2.264, 5.082, 9.364], [5.188, 9.103, 13.256], [7.524, 7.031, 5.566], [6.725, 6.468, 11.417], [3.577, 1.566, 15.483], [2.306, 0.413, 6.191], [0.822, 1.544, 9.828], [7.704, 5.474, 5.904], [7.001, 9.549, 8.747], [0.225, 5.644, 5.697], [2.143, 3.384, 5.961], [7.676, 8.526, 6.127], [5.615, 3.677, 7.742], [6.231, 4.824, 5.497], [2.024, 1.841, 5.458], [4.895, 6.746, 9.599], [9.841, 4.51, 14.006], [0.423, 7.21, 5.241], [0.58, 5.734, 7.291], [1.295, 9.807, 5.526], [1.266, 4.502, 5.132], [0.193, 8.676, 5.966], [5.71, 7.533, 10.751], [7.654, 5.167, 11.138], [7.706, 1.582, 9.639], [9.17, 5.631, 10.988], [5.568, 8.342, 15.937], [6.917, 9.217, 16.05], [3.542, 1.09, 13.894], [9.031, 6.574, 22.014], [8.229, 6.518, 15.629], [7.282, 9.327, 23.788], [5.534, 8.038, 23.408], [4.136, 5.472, 20.174], [2.036, 4.054, 21.824], [8.175, 4.437, 17.628], [3.786, 1.644, 23.846], [2.045, 1.314, 13.35], [8.767, 9.63, 18.18], [0.525, 2.332, 15.627], [9.038, 2.796, 23.412], [0.283, 0.21, 22.313], [5.54, 4.046, 21.827], [0.287, 1.644, 23.841], [2.291, 2.237, 18.077], [0.812, 0.62, 20.13], [7.355, 10.286, 20.201], [9.032, 8.039, 23.406], [8.698, 8.444, 19.748], [3.779, 9.328, 23.782], [7.283, 6.887, 23.834], [0.306, 7.534, 16.604], [2.714, 6.569, 17.696], [7.059, 2.548, 19.547], [3.629, 0.125, 20.196], [7.283, 5.455, 22.308], [8.745, 8.204, 16.561], [3.746, 2.781, 20.114], [0.249, 4.454, 19.85], [4.686, 6.669, 18.7], [2.007, 9.712, 17.682], [9.347, 3.046, 16.498], [3.781, 6.889, 23.834], [3.784, 4.084, 23.78], [1.823, 2.528, 19.964], [2.279, 8.017, 16.433], [0.279, 9.33, 23.778], [3.782, 5.458, 22.308], [5.412, 3.795, 19.776], [7.185, 5.102, 20.24], [7.288, 1.642, 23.849], [3.784, 0.21, 22.32], [0.285, 4.085, 23.775], [1.886, 9.413, 19.666], [5.537, 9.297, 21.829], [2.034, 6.577, 22.01], [5.538, 2.793, 23.414], [2.036, 1.325, 22.026], [5.751, 7.023, 16.876], [5.533, 6.571, 22.018], [0.307, 8.157, 19.806], [2.031, 9.3, 21.824], [9.036, 4.05, 21.824], [2.037, 2.796, 23.41], [5.537, 1.321, 22.032], [0.793, 2.818, 13.59], [8.047, 1.357, 16.424], [9.034, 1.325, 22.028], [7.285, 0.208, 22.321], [5.407, 4.738, 17.991], [8.93, 6.974, 18.478], [5.673, 0.405, 18.207], [2.033, 8.041, 23.403], [9.416, 9.197, 15.048], [5.397, 9.578, 19.76], [0.283, 5.46, 22.302], [7.288, 4.083, 23.782], [9.028, 9.3, 21.827], [7.714, 0.936, 18.35], [8.657, 3.927, 19.533], [0.284, 6.889, 23.83], [0.393, 4.553, 16.945], [6.537, 9.94, 13.3], [4.838, 8.264, 11.919], [4.447, 2.046, 11.025], [5.228, 7.872, 14.406], [5.116, 4.974, 15.15], [3.656, 0.6, 17.339], [2.179, 7.06, 14.723], [2.148, 3.499, 16.312], [7.726, 3.746, 15.188], [6.707, 5.206, 16.277], [3.743, 8.298, 19.439], [6.367, 7.87, 19.375], [2.994, 3.337, 11.038], [0.453, 6.148, 18.351], [9.021, 2.124, 13.732], [4.194, 9.038, 16.495], [8.066, 0.19, 14.518], [3.698, 5.74, 13.851], [-0.034, 6.544, 14.462], [9.374, 2.277, 18.441]]}, "run_times": ["melt and quench of 2 cells with the learned potential PET-MAD, 64 runs (165 atoms): 3,863 to 7,156 s each on 4 vCPUs (AMD EPYC).", "r²SCAN relaxation, 128 runs (165 atoms): 141 to 1,082 s each on 16 vCPUs (AMD EPYC, Intel Xeon).", "HSE06 single point, 4 runs (165 atoms): 471 to 678 s each on 16 vCPUs (AMD EPYC)."]}